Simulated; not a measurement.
{"formula": "Ti3O3N2", "space_group": "Cm", "property": "point defect", "of": {"defect": "interstitial H"}, "method": {"name": "DD-RSH-CAM supercell at one k-point, with the atoms held where r²SCAN left them after a search in PBEsol, and corrected for its size", "program": "Our DFT code for the hybrid's energies, with VASP 6.6.1 for the search and the defect's orbitals, our DFT code for the band gap and the permittivities, and pydefect 0.10.1 for the correction", "known_error": "Hydrogen's levels were 0.13 eV from measured ones on average in eight semiconductors. Those checks against measurement, and any on this hybrid's levels in the notes, took its energies from VASP, and weren't repeated with our DFT code's, which are used here."}, "notes": ["Charges from +1 to −1 were calculated, in a supercell of 80 atoms whose images lie 9.8 Å apart. There, at one mean-value k-point, away from Γ, VASP relaxed twelve defect structures with PBEsol, and then, with r²SCAN, the best at each charge that the defect held. A relaxation stops, often at its first step in the second functional, once it is predicted to gain under 4 meV more in the first or 8 meV in the second, and that gain is counted. One that runs out of steps may have up to 50 meV left. The size correction (after Kumagai and Oba) uses a static permittivity of 26 to 57 by axis.", "Only its likeliest places were calculated, so a lower one may have been missed. Only the nearest neighbours are listed, so longer bonds may be left out.", "The remaining notes are on the crystal's structure and ground state.", "The gap in r²SCAN is typically 20 to 30% too narrow, by our tests."], "caution": "Some of these results are doubtful; see the notes after them.", "values": {"host_band_gap_eV": 3.47, "stable_charges": [1, 0], "transition_levels": [{"charges": "+1/0", "above_valence_band_eV": 3.01, "below_conduction_band_eV": 0.47}]}, "structure": {"cell": {"a": 9.812, "b": 3.777, "c": 9.899, "beta": 90.57}, "sites": [["Ti", "2a", 0, 0, 0], ["Ti", "2a", 0.0079, 0, 0.3932], ["Ti", "2a", 0.0652, 0, 0.6951], ["Ti", "2a", 0.675, 0, 0.1936], ["Ti", "2a", 0.7204, 0, 0.4966], ["Ti", "2a", 0.73, 0, 0.8882], ["O", "2a", 0.1121, 0, 0.1842], ["O", "2a", 0.5503, 0, 0.0184], ["O", "2a", 0.6155, 0, 0.6898], ["O", "2a", 0.8186, 0, 0.3256], ["O", "2a", 0.909, 0, 0.8215], ["O", "2a", 0.9099, 0, 0.559], ["N", "2a", 0.1694, 0, 0.8663], ["N", "2a", 0.1708, 0, 0.5209], ["N", "2a", 0.5591, 0, 0.3649], ["N", "2a", 0.8192, 0, 0.0599]], "relaxed_in": "r²SCAN", "starting_structure": "a calculated one from the Alexandria database"}, "ground_state": {"method": "r²SCAN", "program": "our DFT code", "energy_above_hull_meV_per_atom": 36, "magnetic_order": "none"}, "notes_on_the_results": {"notes": ["VASP then ran DD-RSH-CAM on three of the defect's structures and on the perfect cell, with the atoms held. Those are the states that were stable in r²SCAN or might become so, and the hybrid hasn't tested any other charge. The valence-band top is the perfect cell's highest level, moved by r²SCAN's step from its k-point to the true top, and the gap of 3.5 eV is DD-RSH-CAM's by our DFT code. DD-RSH-CAM's share of exact exchange falls from 100% at short range to 13% at long range, which is the inverse of the crystal's electronic permittivity, and is half way between at 0.3 Å. Where a band edge is made of d levels whose shell isn't full, DD-RSH-CAM's gap can be far too wide: by 1 to 3 eV in the monoxides from MnO to NiO (Liu et al., 2020, J. Phys.: Condens. Matter 32, 015502). In our tests it is 0.7 eV too wide in TiO₂, whose shell is empty, and in LiCoO₂, whose cobalt has no moment, it is 6.5 eV where HSE06 gives 4.2. Our DFT code then ran each of VASP's DD-RSH-CAM supercells again, with its own PAW files, starting from VASP's spins, and sought no other spin. The hybrid's energies and forces, the potentials for its size corrections and the perfect cell's levels are all our DFT code's. VASP's runs give only the shapes and heights of the defect's orbitals, which decide whether a state counts, and the atoms' shares of the spin.", "As the Fermi level rises through the gap, the defect's charge goes from +1 to 0. (+1/0) lies 3.01 eV above the valence-band top and 0.47 eV below the conduction-band bottom. No negative state was found to be stable in the gap (though the crossing (0/−1) lies only 0.38 eV inside the conduction band).", "Counting from the valence-band top, the study from r²SCAN's energies, in HSE06's gap of 3.0 eV, has (+1/−1) at 2.94 eV. That puts (+1/−1) 0.04 eV below HSE06's conduction-band bottom. That study's figures are by VASP.", "At a charge of +1, it has 1 N at 1.03 Å. At a charge of 0, with one unpaired electron and 86% of the atoms' spin on one Ti, it has 1 N at 1.03 Å.", "At a charge of 0, DD-RSH-CAM leaves a force of 1.6 eV/Å, net of any in the perfect cell, on an atom, so that state might gain up to some tenths of an eV by relaxing.", "The remaining notes are on the crystal's structure and ground state.", "Another structure of this formula, one from the Materials Project in space group Cm too but with its atoms arranged differently, lies 26 meV per atom below the crystal."]}, "run_times": {"this_property": ["Our DFT code, r²SCAN DFPT permittivity and Born charges with their ground state (16 atoms, 80 k-points, further k-points of its own for the field's response): 43 s on 16 vCPUs (Intel Xeon).", "Our DFT code, RPA@r²SCAN dielectric matrix at one q-point with its ground state (16 atoms, 4 k-points, 765 empty bands, 150 eV screening cutoff): 10 s on 16 vCPUs (AMD EPYC).", "Our DFT code, DD-RSH-CAM single point (16 atoms, 60 k-points): 2.0 min on 16 vCPUs (Intel Xeon).", "Our DFT code, DD-RSH-CAM's screened stand-in single point with band energies (16 atoms, 60 k-points, bands at 4 k-points): 2.7 min on 16 vCPUs (Intel Xeon).", "Our DFT code, r²SCAN single point (16 atoms, 48 k-points): 12 s on 4 vCPUs (AMD EPYC).", "Our DFT code, HSE06 single point with band energies (16 atoms, 60 k-points, bands at 4 k-points): 2.1 min on 16 vCPUs (AMD EPYC).", "Our DFT code, r²SCAN single point with band energies (16 atoms, 108 k-points, bands at 4 k-points): 21 s on 4 vCPUs (AMD EPYC).", "Our DFT code, r²SCAN DFPT Γ-point phonons, permittivity and Born charges with their ground state (16 atoms, 80 k-points, further k-points of its own for the field's response): 61 s on 16 vCPUs (AMD EPYC).", "pydefect, finite-size charge corrections, 22 runs: 2 to 3 s each on 4 vCPUs, summing to 52 s.", "Our DFT code, DD-RSH-CAM single point of a supercell, 4 runs (1 k-point): from 2.3 min (80 atoms) to 19 min (81 atoms, spin-polarised) on 4 vCPUs (Intel Xeon), summing to 33 min.", "Its runs, timed or not, include those on the perfect crystal, and the semilocal search for the defect's structures."]}}